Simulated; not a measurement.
{"formula": "K3AgCu2Br8", "space_group": "P-3m1", "property": "relaxed structure and formation energy", "method": {"name": "r²SCAN+U+rVV10 (U = 3 eV on Cu)", "program": "dft", "known_error": "On oxides, oxysalts and halides of mono- and divalent Cu in our tests, each left out of the fit of its elements' energies, it missed measured formation enthalpies by 0.02 eV per atom on average. Its competing phases and elements may have used any of our builds. Put on one zero, their energies agreed within 0.13 meV per atom in nine of ten, but about one magnetic run in fifty ended in another state."}, "notes": ["A learned potential took the relaxation's first steps, and DFT finished it. No distortion of lower symmetry was looked for, except any that an order of spins or orbitals brings, so the crystal may be unstable against one.", "The hull is built from a list of measured and predicted phases of these elements, in the same method. Most of those were relaxed by a learned potential and then loosely by DFT, which in a few left the potential's cell as it was.", "The energies of the metals with a U, and of O₂, F₂ and Cl₂, each have a shift that is fitted to measured formation enthalpies.", "The states at the Fermi level are averaged over about 0.1 eV.", "A label such as K1 counts that element's sites, in the structure's order.", "The formation energy is relative to bcc K, fcc Ag, Cu's fitted energy and solid Br₂.", "Our list of phases has no other structure of this formula, so none was compared.", "r²SCAN+U+rVV10 can choose the wrong magnetic order, or give one to a crystal that really has none."], "caution": "Some of these results are doubtful; see the notes after them.", "structure": {"cell": {"a": 7.244, "c": 9.288}, "sites": [["K", "1a", 0, 0, 0], ["K", "2d", "1/3", "2/3", 0.3943], ["Ag", "1b", 0, 0, 0.5], ["Cu", "2d", "1/3", "2/3", 0.8141], ["Br", "2d", "1/3", "2/3", 0.0598], ["Br", "6i", 0.1668, 0.8332, 0.6814]], "relaxed_in": "r²SCAN+U+rVV10 (U = 3 eV on Cu)", "before_relaxation": {"source": "a calculated one from the Alexandria database", "space_group": "P-3m1", "cell": {"a": 7.505, "c": 9.444}, "sites": [["K", "1a", 0, 0, 0], ["K", "2d", "1/3", "2/3", 0.3876], ["Ag", "1b", 0, 0, 0.5], ["Cu", "2d", "1/3", "2/3", 0.8036], ["Br", "2d", "1/3", "2/3", 0.0479], ["Br", "6i", 0.1675, 0.8325, 0.6798]]}}, "values": {"formation_energy_eV_per_atom": -1.039, "energy_above_hull_meV_per_atom": 67, "band_gap_eV": 0.0, "states_at_fermi_level_per_eV_per_atom": 0.3, "unenhanced_sommerfeld_coefficient_mJ_per_K2_per_mol_of_atoms": 0.7, "density_g_per_cm3": 3.9, "volume_Å3_per_atom": 30.15, "magnetic_order": "antiferromagnetic", "kind_of_order_is_decided_in_this_method": false, "net_moment_μB_per_formula_unit": 0.0, "dimensions_of_bonding": 3, "is_polar": false, "nearest_neighbours_Å": {"Cu–Br": 2.28, "Ag–Br": 2.69, "K–Br": 3.11}, "neighbours": {"K1": "12 Br (6 at 3.62 and 6 at 4.22 Å) [KBr₁₂ icosahedron]", "K2": "10 Br (1 at 3.11, 3 at 3.39 and 6 at 3.69 Å)", "Ag": "6 Br at 2.69 Å [AgBr₆ octahedron, angles 85 to 95°]", "Cu": "4 Br (1 at 2.28 and 3 at 2.43 Å) [CuBr₄ tetrahedron, angles 96 to 121°]", "Br1": "1 Cu at 2.28 Å and 4 K (1 at 3.11 and 3 at 4.22 Å)", "Br2": "1 Cu at 2.43 Å, 1 Ag at 2.69 Å (Cu–Br–Ag 172°) and 4 K (1 at 3.39, 1 at 3.62 and 2 at 3.69 Å)"}, "shortest_distances_of_other_pairs_Å": {"K–Cu": 3.9}, "lowest_mixture_of_other_formulas": [{"formula": "KCuBr3", "space_group": "P2_1/c", "share_of_atoms": 0.714, "formation_energy_eV_per_atom": -1.066, "structure_is_by_analogy": true}, {"formula": "AgBr", "space_group": "Fm-3m", "share_of_atoms": 0.143, "formation_energy_eV_per_atom": -0.436, "structure_is_from": "the Materials Project"}, {"formula": "KBr", "space_group": "Fm-3m", "share_of_atoms": 0.143, "formation_energy_eV_per_atom": -1.979, "structure_is_from": "the Materials Project"}], "energy_above_that_mixture_meV_per_atom": 67}, "notes_on_the_results": {"notes": ["Through its 6 Br, Ag shares corners with 6 Cu. Through its 4 Br, Cu shares corners with 3 Ag. That count leaves out K.", "The magnetic order is undecided, since the lowest states are too close to rank with confidence.", "Occupations of the d shells' natural orbitals, out of 1 for each spin, with U = 3 eV on Cu: Cu, majority 1.00 × 2, 0.99, 0.97 × 2 and minority 1.00 × 2, 0.99, 0.90 × 2.", "Its Fermi level lies about 0.2 eV below a gap of about 3.0 eV, with 2 holes between them for every 14 atoms.", "The crystal comes out as a metal with its U, which suits insulators: a U favours moments, and an order of charges or orbitals that would open a gap can be missed."]}, "run_times": {"relaxation_and_ground_state": ["The learned potential PET-MAD, first guess at the structure, which DFT may not use (14 atoms): 10 s on 4 vCPUs (AMD EPYC).", "r²SCAN+U+rVV10 single point, 2 runs (14 atoms): 19 s (100 k-points, light settings) and 36 s (18 k-points, spin-polarised) on 4 vCPUs (Intel Xeon).", "r²SCAN+U+rVV10 single point, 11 runs: from 9 s (14 atoms, 144 k-points, light settings) to 84 s (28 atoms, 72 k-points, spin-polarised, light settings) on 16 vCPUs (Intel Xeon), summing to 4.5 min.", "r²SCAN+U+rVV10 relaxation (14 atoms, 100 k-points, 5 steps): 18 s on 16 vCPUs (Intel Xeon).", "r²SCAN+U+rVV10 single point with band energies (14 atoms, 288 k-points, bands at 74 k-points, spin-polarised): 90 s on 16 vCPUs (Intel Xeon).", "Together these used 1.8 vCPU-hours."]}}